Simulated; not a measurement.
{"material": "amorphous Ti₀.₇Si₀.₃O₁.₂₂N₀.₅₂ on 4H-SiC", "family": "amorphous insulators on GaN and silicon carbide", "design": {"channel": "4H-SiC", "host": "Ti", "guest": "Si", "share": 0.3, "nitrogen": 0.3}, "what": "one cell of amorphous Ti₀.₇Si₀.₃O₁.₂₂N₀.₅₂", "formula": "Ti28N20O50Si12", "method": "Quenched from the melt with the learned potential PET-MAD, which also gave the vibrations, and relaxed with its cell in r²SCAN (our DFT code). The gap with vibrations is from one snapshot, so its difference from the gap at rest is noisy. A gap is at Γ. It passes over one filled level for every 20 anions, and up to as many empty ones that are spread over fewer than ten atoms. The number of empty levels that are passed over is 2 in r²SCAN, 1 in HSE06, and in dielectric-dependent PBE0 1 at rest and 1 in the snapshot. So those four gaps may not all end on the same level. With 1 empty level passed over in each, and the same filled ones, the gaps would be 2.66, 3.65, 4.16 and 3.65 eV. Our DFT code is version 0.2.0, and VASP is version 6.6.1, in our patched build r10. PET-MAD gives forces in two ways, as the gradient of its energy and by a quicker direct prediction, which needn't agree with it. This cell was quenched with the gradient, and the glasses in the method's own check against measurements with the direct forces. The optical permittivity is from r²SCAN in VASP.", "check_against_measurements": {"summary": "Barriers for holes were compared with 18 photoemission values from three groups, mostly of simple oxides on GaN. A change of insulator within one group's values was 0.63 eV off, against 1.03 eV for predicting no change, but among the metal oxides alone it was hardly better than predicting no change. Barriers for electrons failed the same check (1.6 eV off, no better than no change), and oxynitrides, the interface's own dipole and the other properties are unchecked.", "properties": {"barrier for holes": {"bar": "missed, with an error in a change of 0.63 eV, where 0.5 was allowed and predicting no change gives 1.03", "least_change_taken_as_resolved": "0.65 eV"}}, "failed": {"barrier for electrons": "an error in a change of 1.63 eV, against a bar of 0.50 and 1.60 for predicting no change"}}, "known_limit": "Against 12 measured cases on GaN and SiC, ten of this method's conduction edges were within about 0.8 eV, as often high as low. MgO's was about 3 eV too low, and that of an oxide of Al and Ti 1.5 eV too high. So a change in the barrier for electrons between insulators was no better than predicting none.", "caveats": ["By our own rule, a cell is partly crystallised if its cations' strongest Bragg peak is over half a perfect crystal's. Glassy ones have 0.15 to 0.4 of it, and some lie between.", "The hybrid's gaps of these glasses can miss those of real films by about 2 eV either way. Silica's is 9.9 eV against a measured 8.9 (Afanas'ev and Stesmans, 2000), and MgO's barriers on GaN are 2.3 eV for holes and 0.1 for electrons, against a measured 1.2 and 2.8 (Supardan and colleagues, 2019)."], "quench_ps": 13.8, "partly_crystallised": false, "density_g_cm3": 3.093, "optical_permittivity_zz": 4.533, "gap_ev": {"r2scan": 2.737, "hse06": 3.649, "dielectric_dependent_pbe0": 4.159, "dielectric_dependent_pbe0_with_vibrations": 3.648}, "cations": {"Si": {"anions_around": 4.0, "median_bond_angstrom": 1.655}, "Ti": {"anions_around": 4.786, "median_bond_angstrom": 1.92}}, "largest_force_left_ev_angstrom": 0.049, "structure_from_learned_potential": {"lattice_angstrom": [[11.422, 0.0, 0.0], [0.0, 11.422, 0.0], [0.0, 0.0, 11.422]], "sites_fractional": [["O", 0.7887, 0.7559, 0.1709], ["O", 0.6152, 0.0958, 0.5985], ["O", 0.7894, 0.7921, 0.5651], ["O", 0.9856, 0.1339, 0.3434], ["O", 0.6228, 0.8935, 0.2377], ["Si", 0.7565, 0.4614, 0.0569], ["O", 0.1952, 0.6884, 0.2987], ["N", 0.9979, 0.7421, 0.1259], ["O", 0.443, 0.5039, 0.6412], ["Ti", 0.5083, 0.5181, 0.2216], ["N", 0.858, 0.8596, 0.9871], ["Si", 0.8999, 0.02, 0.355], ["N", 0.4635, 0.5802, 0.0953], ["O", 0.5669, 0.8172, 0.51], ["Ti", 0.0821, 0.9168, 0.7605], ["O", 0.6409, 0.6571, 0.667], ["Si", 0.3459, 0.0809, 0.3857], ["Ti", 0.0805, 0.6261, 0.7543], ["Ti", 0.3675, 0.3275, 0.3151], ["Ti", 0.3107, 0.8972, 0.193], ["Ti", 0.3873, 0.6017, 0.7519], ["O", 0.7265, 0.5821, 0.9865], ["O", 0.4218, 0.9945, 0.8103], ["Ti", 0.8711, 0.6794, 0.9841], ["O", 0.5895, 0.7655, 0.0461], ["N", 0.284, 0.1686, 0.7161], ["O", 0.3897, 0.7599, 0.7111], ["O", 0.8947, 0.4817, 0.0733], ["O", 0.9069, 0.9419, 0.7555], ["O", 0.1381, 0.3139, 0.8589], ["O", 0.7626, 0.046, 0.3924], ["Ti", 0.1116, 0.2236, 0.7283], ["O", 0.6127, 0.5152, 0.4706], ["O", 0.3191, 0.1649, 0.9508], ["N", 0.2271, 0.5842, 0.7735], ["N", 0.5167, 0.6012, 0.8653], ["Ti", 0.9397, 0.15, 0.1445], ["Ti", 0.3279, 0.8534, 0.8163], ["Ti", 0.635, 0.1271, 0.4412], ["O", 0.77, 0.4685, 0.7884], ["Ti", 0.1369, 0.7407, 0.0119], ["O", 0.0091, 0.6471, 0.9099], ["O", 0.9525, 0.9468, 0.4643], ["N", 0.2616, 0.2026, 0.3643], ["O", 0.2666, 0.9849, 0.3139], ["Ti", 0.1922, 0.253, 0.9924], ["O", 0.1742, 0.542, 0.4655], ["Ti", 0.6607, 0.2917, 0.2117], ["Ti", 0.5494, 0.0315, 0.1997], ["O", 0.252, 0.3802, 0.0648], ["N", 0.9277, 0.2463, 0.7379], ["N", 0.0735, 0.0798, 0.814], ["O", 0.8775, 0.4339, 0.5163], ["Ti", 0.7173, 0.1747, 0.9792], ["Si", 0.3794, 0.1369, 0.8251], ["N", 0.8772, 0.1493, 0.9926], ["Ti", 0.1094, 0.2131, 0.4267], ["Ti", 0.0496, 0.4428, 0.4997], ["Si", 0.2538, 0.0623, 0.618], ["O", 0.4188, 0.9921, 0.1218], ["N", 0.3138, 0.4883, 0.2601], ["O", 0.914, 0.5426, 0.3029], ["Ti", 0.7852, 0.8882, 0.842], ["Ti", 0.6758, 0.5948, 0.8106], ["O", 0.1073, 0.3148, 0.5737], ["Ti", 0.5909, 0.0503, 0.7478], ["O", 0.0952, 0.5082, 0.1837], ["N", 0.651, 0.1414, 0.128], ["N", 0.7216, 0.0572, 0.8498], ["Ti", 0.9125, 0.1106, 0.8257], ["Si", 0.4737, 0.4979, 0.5045], ["O", 0.1923, 0.8646, 0.0967], ["O", 0.2307, 0.6173, 0.051], ["Si", 0.4861, 0.6802, 0.9871], ["O", 0.3539, 0.0368, 0.5212], ["O", 0.9998, 0.5037, 0.68], ["O", 0.7089, 0.3388, 0.0016], ["Ti", 0.8637, 0.3901, 0.6871], ["Si", 0.8931, 0.8551, 0.1329], ["Ti", 0.0348, 0.6577, 0.2686], ["Si", 0.2312, 0.5016, 0.134], ["Si", 0.6477, 0.7699, 0.175], ["Ti", 0.5021, 0.7421, 0.3839], ["N", 0.1601, 0.8248, 0.8656], ["N", 0.9062, 0.979, 0.2098], ["N", 0.0507, 0.3549, 0.3616], ["O", 0.3858, 0.7772, 0.9504], ["Si", 0.6569, 0.7874, 0.6154], ["O", 0.7158, 0.3313, 0.6177], ["N", 0.4064, 0.6159, 0.4291], ["Ti", 0.9419, 0.8047, 0.5304], ["N", 0.4279, 0.3729, 0.4449], ["N", 0.4931, 0.0942, 0.3445], ["O", 0.0853, 0.1964, 0.1029], ["O", 0.502, 0.3396, 0.2098], ["Si", 0.2691, 0.5864, 0.3685], ["O", 0.6836, 0.4609, 0.1829], ["O", 0.8587, 0.2837, 0.2], ["O", 0.6, 0.6698, 0.2682], ["O", 0.1293, 0.1012, 0.561], ["Ti", 0.7224, 0.3959, 0.4815], ["O", 0.2287, 0.9365, 0.6843], ["O", 0.5154, 0.1825, 0.8155], ["Ti", 0.962, 0.4181, 0.2289], ["O", 0.4055, 0.8029, 0.2816], ["O", 0.6434, 0.8813, 0.7257], ["O", 0.9806, 0.7256, 0.4018], ["O", 0.7893, 0.7184, 0.8347], ["O", 0.0402, 0.7706, 0.6579], ["N", 0.6802, 0.2733, 0.3745]]}, "structure_after_r2scan": {"lattice_angstrom": [[11.094, 0.126, -0.125], [0.126, 11.738, 0.128], [-0.125, 0.128, 11.371]], "sites_fractional": [["O", 0.7935, 0.7746, 0.1951], ["O", 0.6242, 0.1021, 0.6008], ["O", 0.7892, 0.804, 0.5632], ["O", 0.9938, 0.1258, 0.3518], ["O", 0.6068, 0.8917, 0.2396], ["Si", 0.761, 0.4478, 0.042], ["O", 0.1748, 0.6801, 0.3053], ["N", 0.9937, 0.7398, 0.1177], ["O", 0.4577, 0.51, 0.6467], ["Ti", 0.5212, 0.5153, 0.2216], ["N", 0.8503, 0.8604, 0.9841], ["Si", 0.9128, 0.0129, 0.3453], ["N", 0.4682, 0.576, 0.0951], ["O", 0.5589, 0.8239, 0.4999], ["Ti", 0.083, 0.923, 0.7578], ["O", 0.6373, 0.6673, 0.6599], ["Si", 0.3521, 0.0844, 0.3912], ["Ti", 0.0811, 0.6249, 0.7483], ["Ti", 0.3629, 0.3369, 0.3231], ["Ti", 0.3043, 0.9076, 0.1988], ["Ti", 0.3956, 0.6122, 0.7476], ["O", 0.7487, 0.5788, 0.9866], ["O", 0.4268, 0.997, 0.8272], ["Ti", 0.8763, 0.6893, 0.9736], ["O", 0.5993, 0.7589, 0.0512], ["N", 0.2914, 0.1669, 0.7279], ["O", 0.3936, 0.7687, 0.715], ["O", 0.904, 0.4288, 0.0591], ["O", 0.9075, 0.9446, 0.7489], ["O", 0.1388, 0.3109, 0.8592], ["O", 0.773, 0.0373, 0.3877], ["Ti", 0.111, 0.2224, 0.7305], ["O", 0.6105, 0.5098, 0.4571], ["O", 0.3216, 0.1685, 0.9666], ["N", 0.2345, 0.5908, 0.7745], ["N", 0.5238, 0.6116, 0.8683], ["Ti", 0.9275, 0.1498, 0.1275], ["Ti", 0.3332, 0.8582, 0.822], ["Ti", 0.6458, 0.1197, 0.4421], ["O", 0.7746, 0.4779, 0.7857], ["Ti", 0.1437, 0.7473, 0.014], ["O", 0.0169, 0.6544, 0.9046], ["O", 0.9728, 0.9173, 0.4353], ["N", 0.266, 0.2042, 0.3644], ["O", 0.2728, 0.9855, 0.3287], ["Ti", 0.1916, 0.261, 0.9997], ["O", 0.1806, 0.534, 0.4756], ["Ti", 0.6638, 0.2844, 0.2153], ["Ti", 0.5468, 0.0344, 0.198], ["O", 0.2491, 0.3859, 0.0714], ["N", 0.9268, 0.2474, 0.7343], ["N", 0.0711, 0.0788, 0.814], ["O", 0.876, 0.429, 0.5162], ["Ti", 0.6856, 0.1843, 0.9628], ["Si", 0.3841, 0.1363, 0.8443], ["N", 0.8589, 0.158, 0.9789], ["Ti", 0.1099, 0.214, 0.4277], ["Ti", 0.054, 0.4397, 0.505], ["Si", 0.2622, 0.0685, 0.6259], ["O", 0.4108, 0.9984, 0.1225], ["N", 0.3138, 0.4949, 0.2647], ["O", 0.8922, 0.5321, 0.2765], ["Ti", 0.7841, 0.8914, 0.8333], ["Ti", 0.6799, 0.6035, 0.8048], ["O", 0.1141, 0.3134, 0.5775], ["Ti", 0.5894, 0.0484, 0.7455], ["O", 0.0875, 0.5097, 0.1841], ["N", 0.6402, 0.1487, 0.1186], ["N", 0.7215, 0.0507, 0.8443], ["Ti", 0.9047, 0.1127, 0.8205], ["Si", 0.4723, 0.4998, 0.5073], ["O", 0.1829, 0.8681, 0.105], ["O", 0.2298, 0.6188, 0.0548], ["Si", 0.49, 0.6804, 0.9936], ["O", 0.366, 0.0484, 0.5306], ["O", 0.0038, 0.5025, 0.6771], ["O", 0.6928, 0.342, 0.9786], ["Ti", 0.8638, 0.3931, 0.6871], ["Si", 0.8933, 0.8589, 0.1295], ["Ti", 0.0157, 0.6453, 0.2634], ["Si", 0.228, 0.5048, 0.1371], ["Si", 0.649, 0.7724, 0.1847], ["Ti", 0.4926, 0.7408, 0.3807], ["N", 0.163, 0.8355, 0.8692], ["N", 0.9131, 0.9843, 0.1966], ["N", 0.0497, 0.3561, 0.3639], ["O", 0.3843, 0.7769, 0.9598], ["Si", 0.6524, 0.7954, 0.6085], ["O", 0.7105, 0.3382, 0.6239], ["N", 0.4016, 0.6206, 0.4374], ["Ti", 0.9448, 0.7895, 0.5204], ["N", 0.4192, 0.3777, 0.4576], ["N", 0.5006, 0.0919, 0.3445], ["O", 0.0781, 0.2025, 0.0995], ["O", 0.5023, 0.3443, 0.2246], ["Si", 0.2643, 0.586, 0.373], ["O", 0.6881, 0.4477, 0.1702], ["O", 0.8491, 0.2691, 0.2052], ["O", 0.6011, 0.6698, 0.273], ["O", 0.1323, 0.1077, 0.5679], ["Ti", 0.7193, 0.389, 0.4811], ["O", 0.235, 0.9433, 0.6875], ["O", 0.5266, 0.1777, 0.8417], ["Ti", 0.9567, 0.4072, 0.2222], ["O", 0.3899, 0.7904, 0.2689], ["O", 0.6361, 0.8862, 0.7179], ["O", 0.9649, 0.6826, 0.4151], ["O", 0.7892, 0.7256, 0.8272], ["O", 0.0444, 0.7668, 0.6545], ["N", 0.6845, 0.2637, 0.3805]]}, "run_times": ["r²SCAN and HSE06 on the channel's crystal in our DFT code (8 atoms): 8 s on 16 vCPUs (Intel Xeon).", "melt and quench of the insulator on the channel with PET-MAD, 10 runs (288 atoms): 726 to 2,466 s each on 16 vCPUs (AMD EPYC, Intel Xeon).", "r²SCAN relaxation of the stack in our DFT code, 10 runs (384 atoms): 196 to 513 s each on 16 vCPUs (AMD EPYC, Intel Xeon).", "melt, quench and vibrations of the glass with PET-MAD, on its energy's gradient, 6 runs (110 atoms): 3,798 to 5,255 s each on 4 vCPUs (AMD EPYC, Intel Xeon).", "r²SCAN relaxation of the glass in our DFT code, 6 runs (110 atoms): 140 to 404 s each on 16 vCPUs (AMD EPYC, Intel Xeon).", "levels of the glass in our DFT code, once with HSE06 and twice with dielectric-dependent PBE0, 6 runs (110 atoms): 355 to 1,153 s each on 16 vCPUs (AMD EPYC, Intel Xeon)."]}